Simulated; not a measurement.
{"formula": "SrCa8As6", "space_group": "R-3", "property": "point defect", "of": {"defect": "Ca vacancy", "site": ["Ca", "6c", 0, 0, 0.333]}, "method": {"name": "r²SCAN+rVV10 supercell at one k-point, searched from several starting structures in PBEsol, corrected for its size, and set against HSE06's band edges", "program": "VASP 6.6.1, with our DFT code for the band edges and the permittivity, and pydefect 0.10.1 for the correction"}, "notes": ["Charges from +2 to −2 were calculated, in a supercell of 60 atoms whose images lie 12.0 Å apart. There, at one mean-value k-point, away from Γ, VASP relaxed 21 defect structures with PBEsol, and then, with r²SCAN+rVV10, the best at each charge that the defect held. A relaxation stops, often at its first step in the second functional, once it is predicted to gain under 4 meV more in the first or 8 meV in the second, and that gain is counted. One that runs out of steps may have up to 50 meV left. The size correction (after Kumagai and Oba) uses a static permittivity of 12.7 to 16.7 by axis. Of two sites it is on the one that is lowest at a charge of −2, by 0.26 eV in PBEsol. Its other charges were started only there, and on another site its levels may differ.", "Only the nearest neighbours are listed, so longer bonds may be left out.", "The remaining notes are on the crystal's structure and ground state.", "The gap in r²SCAN+rVV10 is typically 20 to 30% too narrow, by our tests."], "caution": "Some of these results are doubtful; see the notes after them.", "values": {"host_band_gap_eV": 2.05, "stable_charges": [0, -1, -2], "transition_levels": [{"charges": "0/-1", "above_valence_band_eV": 0.04, "below_conduction_band_eV": 2.01, "kind": "shallow acceptor"}, {"charges": "-1/-2", "above_valence_band_eV": 0.16, "below_conduction_band_eV": 1.89, "kind": "shallow acceptor"}], "formation_energy_with_fermi_level_at_valence_band_top_eV": {"0": 2.84, "-1": 2.88, "-2": 3.04}, "formation_energy_with_fermi_level_in_mid_gap_eV": 0.99, "growth_for_these_energies": {"favours_the_defect": "most", "chemical_potentials_from_elements_at_0_K_eV": {"Ca": -1.37}, "in_equilibrium_with": ["the phases into which the crystal would decompose, in its place", "solid Ca₃As₂ from our own calculations", "solid Ca₄As₃ from the Materials Project"]}, "opposite_growth": {"chemical_potentials_from_elements_at_0_K_eV": {"Ca": -0.46}, "in_equilibrium_with": ["the phases into which the crystal would decompose, in its place", "solid Ca₃As₂ from our own calculations", "solid Ca₅As₃ from the Materials Project"], "adds_to_formation_energy_eV": 0.91}}, "structure": {"cell": {"a": 8.282, "c": 21.805}, "sites": [["Sr", "3a", 0, 0, 0], ["Ca", "6c", 0, 0, 0.333], ["Ca", "18f", 0.0006, 0.335, 0.7816], ["As", "18f", 0.0008, 0.3375, 0.9224]], "relaxed_in": "r²SCAN+rVV10", "starting_structure": "a calculated one from the Alexandria database"}, "ground_state": {"method": "r²SCAN+rVV10", "program": "our DFT code", "energy_above_hull_meV_per_atom": 20, "magnetic_order": "none"}, "notes_on_the_results": {"notes": ["Aligned by the mean electrostatic potential, HSE06's valence-band top lies 0.16 eV below r²SCAN+rVV10's, and its conduction-band bottom 0.19 eV above r²SCAN+rVV10's, whose gap is 1.69 eV with the supercell's settings. Unless it is said below, a deep level stays put while those edges move, so its depth changes by that edge's shift.", "The level (0/−1) is shallow: no deeper state of its hole was found by a search that began in PBEsol, and a hydrogen-like model with a calculated band mass of 0.56 free-electron masses binds it by roughly 0.039 eV. The level (−1/−2) is shallow: no deeper state of its hole was found by a search that began in PBEsol, and a hydrogen-like model with a calculated band mass of 0.56 free-electron masses binds it by roughly 0.16 eV.", "At a charge of −2, one Ca atom nearby moves 1.0 Å towards the site, and then has 4 As at 2.83 to 3.09 Å, while 5 other Ca atoms move 0.9 to 1.0 Å towards the site.", "At a charge of 0 it or the atoms near it can rearrange, but the best such structure that was found misses being stable by 0.61 eV where it comes nearest: one Ca atom nearby moves 1.3 Å, to lie between two empty sites, and then has 4 As at 2.79 to 3.09 Å and 1 Ca at 3.40 Å, while 2 other Ca atoms move 1.0 to 1.2 Å towards the site.", "These energies put the crystal 20 meV per atom above its competing phases of other formulas, which is within the functional's error, so it is taken as level with them, which narrows the chemical potentials' range or fixes them.", "At a charge of +2 at least one starting structure didn't settle, or rearranged the whole cell, and is left out. At a charge of 0 or above, the vacancy's holes can bond the anions around it in many ways. So further starting structures brought those anions together, or moved one towards the empty site. The most promising new structures, if any, were also relaxed in r²SCAN+rVV10, and count where it finds them clearly lower. A still lower one isn't ruled out.", "With the Fermi level less than 0.53 eV below the conduction-band bottom its energy is below zero, so it would form until it had pushed the Fermi level back."], "on_the_method": {"known_error": "This sort of defect wasn't checked systematically, but donors' levels deeper than 0.1 eV were 0.4 eV from measured ones on average, and anion vacancies' 0.6 eV; formation energies were 0.5 eV off for Schottky and Frenkel pairs, nearly all in halides, and a like calculation of neutral oxygen vacancies was 0.8 eV off."}}, "run_times": {"this_property": ["Our DFT code, r²SCAN single point, 2 runs (15 atoms): 11 s (3×3×3 k-mesh) and 18 s (98 k-points) on 4 vCPUs (AMD EPYC).", "Our DFT code, r²SCAN single point with band energies, 2 runs (15 atoms, 3×3×3 k-mesh): 10 s (bands at 31 k-points) and 11 s (bands at 44 k-points) on 16 vCPUs (AMD EPYC).", "Our DFT code, r²SCAN single point with band energies (15 atoms, 3×3×3 k-mesh, bands at 7 k-points): 15 s on 4 vCPUs (AMD EPYC).", "Our DFT code, HSE06 single point with band energies (15 atoms, 3×3×3 k-mesh, bands at 4 k-points): 1.8 min on 16 vCPUs (AMD EPYC).", "Our DFT code, r²SCAN single point with band energies (15 atoms, 4×4×4 k-mesh, bands at 4 k-points): 9 s on 4 vCPUs (AMD EPYC).", "Our DFT code, r²SCAN DFPT Γ-point phonons, permittivity and Born charges with their ground state (15 atoms, 50 k-points, further k-points of its own for the field's response): 70 s on 16 vCPUs (Intel Xeon).", "pydefect, finite-size charge corrections, 17 runs: 2 to 3 s each on 4 vCPUs, summing to 39 s.", "Its runs, timed or not, include those on the perfect crystal, and any on an element, but not those behind its hull of competing phases."]}}